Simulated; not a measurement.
{"material": "amorphous SiO₂/largely crystalline HfO₂ with an oxide layer of 50% Tb and 50% Zr", "family": "dipole layers between amorphous silica and largely crystalline hafnia", "design": {"dopant": "Zr", "codopant": "Tb", "share": 50}, "added_cations_1e14_per_cm2": {"Tb": 3.63, "Zr": 3.63}, "method": "Learned potentials made this structure. NEP89 quenched the two films, and PET-MAD relaxed them, and then, with every mass set to 25 u, melted the middle of the stack at 5000 K, held it at 3200 K for 4.5 ps, cooled it to 1400 K in 9 ps and then to 100 K, and relaxed it. r²SCAN in our DFT code at 500 eV (PAW, Γ point, dipole correction) then relaxed it for up to 12 steps, towards 0.12 eV/Å. Atoms tagged 0 stayed where the potentials put them, and those tagged 2 moved as one body. The undoped stacks' and crystalline oxides' values were calculated beforehand in our DFT code, with the same PAW files. A threshold shift is the vacuum step of a blank, which is the same stack with a layer of HfO₂, less this stack's. The learned potential is poor for open 4f shells, so it melted Y in place of Tb, and only the DFT relaxation tells the two apart. There Tb is trivalent, with its 4f electrons held in the core, so their levels are left out of the gap.", "check_against_measurements": "This method missed its check: for six elements, differences between mean shifts were 0.32 V off, where 0.25 was allowed and predicting no change gives 0.44. That supports a large change's direction, and not its size. The other quantities are unchecked. No measured shift was compared for Tb. No measured shift was compared for Zr.", "limits": "There is no silicon channel, gate metal or fixed charge, and the layer was put at the interface by hand. The potentials have no explicit long-range electrostatics. PET-MAD's energies favour large dipoles more than r²SCAN's do, so it probably exaggerates differences between layers. The slab's free faces can set its gap. The melt's height is fixed by an assumed volume for each oxide, which the added thickness mostly repeats.", "note": "This is one small glass. Its step scatters from glass to glass by 0.6 to 1.2 V, depending on the layer, so only the mean of many is a prediction. A state's shares are as our DFT code divides it among the atoms, and another division would give other shares.", "caution": "Some of these results are doubtful; see the notes after them.", "zero_of_the_shifts": "The blank only adds HfO₂ to HfO₂, which should shift nothing, yet its vacuum step lies 0.26 ± 0.05 V from that of the stack with no layer, for an unknown cause. So the zero of these shifts is unsure by about that much, and those from the blank were mostly more negative than the measured ones.", "threshold_shift_of_all_cells_V": {"mean": -0.348, "standard_error": 0.06, "cells": 125, "mean_from_the_stack_with_no_layer": -0.085}, "r2SCAN": {"vacuum_step_hafnia_less_silica_eV": -1.804, "slab_gap_eV": 4.489, "highest_filled_state_shares": {"Si": 0.02, "O": 0.96, "Hf": 0.0, "Tb": 0.01, "Zr": 0.01}, "lowest_empty_state_shares": {"Si": 0.0, "O": 0.39, "Hf": 0.6, "Tb": 0.0, "Zr": 0.01}, "threshold_shift_V": -0.598, "largest_force_left_eV_per_angstrom": 0.097, "dopants": {"Tb": {"effective_coordination_number": 4.57, "oxygen_bond_angstrom": 2.231, "share_of_its_oxygens_on_Si": 0.75, "share_of_its_oxygens_on_Hf": 0.31}, "Zr": {"effective_coordination_number": 5.29, "oxygen_bond_angstrom": 2.07, "share_of_its_oxygens_on_Si": 0.44, "share_of_its_oxygens_on_Hf": 0.5}}, "Si_O_Si_bridges": 39, "oxygens_on_one_Si": 18, "O_O_bonds": 0}, "structure_from_the_learned_potentials": {"cell_angstrom": [10.5, 10.5, 29.0], "elements": "Si O O O O O Si Si Si O O Si O O O O Si O Si O O Si Si O O O Si O O Si O O Si Si O Si O Si O O Si Si Si O O O O O Si O O O O O O O O O Si O O O Si O Si O Si O O O Si O Hf Hf Hf O O O O O O O O O O O O Hf Hf Hf O O Hf Hf Hf O Hf Hf O Hf Hf O O O O O Hf O O O Hf Hf O Hf O O O Hf O Hf O O O O O O O O Hf O O O O O O Hf Hf Hf O Hf O O O O Tb O O O Zr Zr O O O O O O Zr Zr O O O O Tb Tb Tb O", "tags": "1110001011101001010110000001010001111000110010010101001010110110100101012222112221122111111211222121212111221111211122122111122222122121222111221111111111111111111111", "positions_angstrom": [[8.202, 5.441, 11.208], [8.988, 5.22, 9.789], [4.26, 0.21, 9.612], [1.648, 9.165, 5.543], [3.771, 7.743, 5.165], [7.476, 1.032, 5.806], [1.939, 3.903, 10.998], [8.667, 5.42, 8.219], [6.505, 3.973, 15.358], [7.595, 9.602, 11.957], [8.743, 1.544, 11.807], [5.131, 8.196, 5.952], [8.461, 7.732, 13.866], [7.151, 5.95, 8.099], [3.136, 3.356, 7.108], [5.539, 4.006, 14.051], [9.757, 3.975, 6.197], [6.825, 4.621, 11.246], [4.71, 3.02, 7.08], [3.32, 3.197, 11.436], [1.93, 4.234, 9.37], [0.182, 9.459, 6.159], [2.316, 7.725, 5.861], [6.136, 0.165, 7.828], [9.752, 8.157, 5.822], [8.655, 4.036, 7.385], [6.038, 0.501, 6.269], [2.22, 9.962, 11.131], [9.465, 2.635, 5.392], [2.272, 5.97, 13.324], [4.958, 1.707, 6.142], [1.26, 6.576, 5.442], [10.224, 6.617, 6.007], [3.584, 9.48, 10.483], [0.609, 2.94, 11.216], [7.362, 0.694, 11.67], [5.58, 4.729, 16.515], [5.891, 5.716, 7.11], [1.317, 1.88, 8.41], [0.708, 3.971, 6.914], [5.514, 1.086, 9.058], [0.49, 3.095, 16.535], [0.189, 0.71, 8.569], [9.818, 6.382, 7.578], [6.059, 7.581, 12.981], [0.458, 9.828, 7.735], [9.933, 0.17, 5.443], [6.361, 1.326, 12.791], [9.016, 1.282, 6.16], [1.794, 5.29, 11.9], [6.062, 6.858, 5.936], [10.393, 0.574, 10.143], [9.345, 1.273, 7.78], [4.539, 5.926, 8.002], [3.619, 7.997, 9.756], [2.402, 7.455, 7.472], [7.991, 7.076, 11.313], [9.585, 5.311, 5.269], [10.363, 1.524, 11.476], [1.23, 9.654, 14.693], [4.741, 8.423, 7.523], [4.498, 9.322, 11.868], [7.565, 8.037, 12.522], [5.104, 2.772, 8.625], [4.604, 8.228, 13.083], [5.697, 9.625, 5.446], [1.774, 3.389, 7.979], [9.158, 5.059, 12.475], [5.662, 4.224, 6.511], [3.952, 1.495, 14.296], [3.788, 7.325, 8.278], [6.604, 1.179, 10.278], [4.365, 4.551, 23.395], [7.865, 9.803, 23.413], [6.114, 1.886, 22.298], [7.865, 0.771, 22.021], [2.57, 7.806, 20.193], [7.85, 2.161, 18.268], [6.116, 8.509, 23.782], [4.366, 3.298, 21.81], [7.868, 8.553, 21.828], [7.949, 7.476, 18.018], [4.562, 7.277, 18.174], [6.112, 5.698, 23.828], [6.111, 0.452, 23.834], [6.107, 2.169, 20.147], [0.805, 2.125, 18.593], [9.608, 6.096, 18.244], [4.44, 8.52, 19.743], [6.247, 6.106, 17.928], [2.814, 1.833, 20.143], [4.365, 0.77, 22.013], [0.844, 7.96, 15.798], [0.805, 3.7, 19.748], [4.364, 9.805, 23.41], [0.864, 0.772, 22.014], [0.864, 4.552, 23.4], [7.81, 3.596, 19.659], [4.367, 8.55, 21.827], [6.224, 0.933, 18.328], [7.863, 4.551, 23.399], [0.288, 4.355, 17.623], [2.614, 0.455, 23.831], [9.467, 2.188, 20.193], [5.857, 4.682, 19.425], [7.932, 4.932, 18.06], [2.616, 7.141, 22.307], [9.611, 3.259, 23.774], [9.593, 7.362, 20.049], [9.779, 9.269, 16.249], [4.321, 3.421, 19.722], [0.759, 8.598, 19.607], [9.618, 8.511, 23.784], [7.837, 8.786, 19.651], [9.989, 1.754, 16.518], [5.467, 10.457, 16.629], [7.865, 6.026, 22.015], [9.614, 1.889, 22.302], [9.556, 6.659, 16.039], [9.616, 7.142, 22.308], [2.616, 5.7, 23.828], [6.022, 9.924, 19.689], [7.903, 10.172, 18.042], [0.658, 7.449, 17.934], [3.662, 9.806, 18.319], [2.616, 3.259, 23.766], [0.86, 3.299, 21.816], [9.616, 0.454, 23.835], [2.615, 1.888, 22.297], [7.864, 3.299, 21.813], [2.047, 2.459, 16.535], [9.614, 5.699, 23.828], [0.866, 6.024, 22.014], [7.939, 4.592, 15.131], [0.865, 8.55, 21.826], [9.598, 0.891, 18.565], [0.864, 9.806, 23.409], [6.115, 7.142, 22.307], [6.113, 3.257, 23.767], [2.549, 1.11, 18.28], [2.632, 4.458, 19.551], [9.631, 4.781, 19.897], [4.366, 6.024, 22.01], [2.615, 8.512, 23.78], [3.756, 3.41, 15.46], [4.405, 2.164, 18.056], [6.152, 7.55, 16.207], [3.361, 7.194, 13.04], [5.814, 0.694, 14.754], [9.627, 5.334, 14.362], [0.94, 6.621, 14.105], [1.028, 10.207, 18.4], [6.217, 7.391, 20.136], [2.764, 7.762, 16.077], [0.473, 0.951, 12.871], [7.657, 10.143, 14.864], [8.042, 8.334, 15.851], [4.413, 8.605, 16.56], [6.397, 2.362, 15.751], [4.521, 9.239, 14.39], [0.202, 3.8, 15.081], [9.563, 9.89, 19.956], [9.834, 0.397, 14.788], [5.393, 3.32, 12.03], [2.498, 0.083, 13.204], [2.884, 4.868, 14.293]]}, "structure_after_r2SCAN": {"cell_angstrom": [10.5, 10.5, 29.0], "elements": "Si O O O O O Si Si Si O O Si O O O O Si O Si O O Si Si O O O Si O O Si O O Si Si O Si O Si O O Si Si Si O O O O O Si O O O O O O O O O Si O O O Si O Si O Si O O O Si O Hf Hf Hf O O O O O O O O O O O O Hf Hf Hf O O Hf Hf Hf O Hf Hf O Hf Hf O O O O O Hf O O O Hf Hf O Hf O O O Hf O Hf O O O O O O O O Hf O O O O O O Hf Hf Hf O Hf O O O O Tb O O O Zr Zr O O O O O O Zr Zr O O O O Tb Tb Tb O", "tags": "1110001011101001010110000001010001111000110010010101001010110110100101012222112221122111111211222121212111221111211122122111122222122121222111221111111111111111111111", "positions_angstrom": [[8.07, 5.426, 11.077], [8.997, 5.179, 9.765], [4.235, 0.249, 9.547], [1.648, 9.165, 5.543], [3.771, 7.743, 5.165], [7.476, 1.032, 5.806], [1.805, 3.916, 10.943], [8.667, 5.42, 8.219], [6.338, 3.942, 15.136], [7.489, 9.585, 11.764], [8.667, 1.507, 11.867], [5.131, 8.196, 5.952], [8.327, 7.756, 13.678], [7.151, 5.95, 8.099], [3.136, 3.356, 7.108], [5.408, 3.961, 13.805], [9.757, 3.975, 6.197], [6.697, 4.615, 11.031], [4.71, 3.02, 7.08], [3.128, 3.133, 11.41], [1.898, 4.272, 9.333], [0.182, 9.459, 6.159], [2.316, 7.725, 5.861], [6.136, 0.165, 7.828], [9.752, 8.157, 5.822], [8.655, 4.036, 7.385], [6.038, 0.501, 6.269], [2.111, 9.996, 10.917], [9.465, 2.635, 5.392], [2.138, 6.008, 13.217], [4.958, 1.707, 6.142], [1.26, 6.576, 5.442], [10.224, 6.617, 6.007], [3.511, 9.518, 10.369], [0.417, 3.031, 11.096], [7.285, 0.686, 11.592], [5.399, 4.721, 16.265], [5.891, 5.716, 7.11], [1.317, 1.88, 8.41], [0.708, 3.971, 6.914], [5.501, 1.102, 9.013], [0.291, 3.062, 16.272], [0.189, 0.71, 8.569], [9.818, 6.382, 7.578], [5.92, 7.589, 12.782], [0.458, 9.828, 7.735], [9.933, 0.17, 5.443], [6.226, 1.304, 12.65], [9.016, 1.282, 6.16], [1.683, 5.31, 11.806], [6.062, 6.858, 5.936], [10.286, 0.603, 10.119], [9.345, 1.273, 7.78], [4.539, 5.926, 8.002], [3.616, 8.0, 9.743], [2.402, 7.455, 7.472], [7.857, 7.058, 11.141], [9.585, 5.311, 5.269], [10.264, 1.592, 11.409], [1.007, 9.621, 14.454], [4.741, 8.423, 7.523], [4.372, 9.403, 11.785], [7.437, 8.03, 12.338], [5.104, 2.772, 8.625], [4.473, 8.236, 12.927], [5.697, 9.625, 5.446], [1.774, 3.389, 7.979], [8.977, 5.025, 12.359], [5.662, 4.224, 6.511], [3.795, 1.468, 14.11], [3.788, 7.325, 8.278], [6.608, 1.235, 10.198], [4.128, 4.567, 23.105], [7.628, 9.819, 23.123], [5.878, 1.902, 22.008], [7.628, 0.787, 21.73], [2.34, 7.796, 19.917], [7.632, 2.162, 17.993], [5.879, 8.525, 23.492], [4.129, 3.314, 21.52], [7.632, 8.568, 21.537], [7.739, 7.48, 17.761], [4.341, 7.253, 17.915], [5.876, 5.714, 23.537], [5.874, 0.468, 23.544], [5.868, 2.169, 19.861], [0.578, 2.104, 18.312], [9.389, 6.093, 17.992], [4.206, 8.51, 19.463], [6.039, 6.106, 17.664], [2.578, 1.846, 19.859], [4.128, 0.786, 21.723], [0.63, 7.972, 15.587], [0.585, 3.681, 19.457], [4.127, 9.821, 23.12], [0.627, 0.788, 21.723], [0.628, 4.568, 23.11], [7.59, 3.593, 19.376], [4.13, 8.566, 21.536], [6.003, 0.941, 18.072], [7.626, 4.566, 23.108], [0.067, 4.33, 17.343], [2.378, 0.471, 23.541], [9.244, 2.184, 19.907], [5.631, 4.676, 19.156], [7.717, 4.938, 17.808], [2.379, 7.157, 22.017], [9.374, 3.275, 23.483], [9.366, 7.361, 19.787], [9.572, 9.293, 16.043], [4.088, 3.431, 19.432], [0.533, 8.597, 19.336], [9.381, 8.527, 23.493], [7.603, 8.792, 19.378], [9.764, 1.747, 16.249], [5.266, 10.427, 16.421], [7.628, 6.042, 21.725], [9.377, 1.905, 22.012], [9.344, 6.666, 15.829], [9.379, 7.158, 22.018], [2.38, 5.715, 23.538], [5.793, 9.919, 19.417], [7.669, 10.166, 17.768], [0.448, 7.434, 17.693], [3.43, 9.8, 18.064], [2.379, 3.275, 23.475], [0.623, 3.315, 21.526], [9.379, 0.47, 23.544], [2.378, 1.904, 22.006], [7.627, 3.315, 21.523], [1.833, 2.401, 16.276], [9.378, 5.715, 23.538], [0.629, 6.04, 21.724], [7.791, 4.522, 14.957], [0.628, 8.565, 21.536], [9.377, 0.876, 18.276], [0.628, 9.822, 23.119], [5.878, 7.157, 22.016], [5.877, 3.273, 23.477], [2.327, 1.106, 17.998], [2.402, 4.461, 19.256], [9.421, 4.773, 19.629], [4.129, 6.04, 21.719], [2.378, 8.527, 23.49], [3.602, 3.37, 15.282], [4.172, 2.186, 17.758], [5.953, 7.512, 15.95], [3.204, 7.243, 12.882], [5.632, 0.676, 14.565], [9.471, 5.312, 14.206], [0.765, 6.626, 13.936], [0.816, 10.195, 18.131], [5.993, 7.39, 19.86], [2.549, 7.798, 15.846], [0.451, 1.047, 12.76], [7.458, 10.131, 14.64], [7.841, 8.354, 15.649], [4.219, 8.586, 16.327], [6.179, 2.346, 15.572], [4.382, 9.229, 14.236], [0.056, 3.754, 14.809], [9.335, 9.885, 19.668], [9.635, 0.4, 14.512], [5.268, 3.261, 11.784], [2.379, 0.057, 13.037], [2.768, 4.964, 14.228]]}, "notes_on_the_results": {"known_limit": "Where our DFT code holds a lanthanide's 4f shell in the core, it uses pslibrary's PAW files with an added f projector. That projector was set by agreement with VASP, so a repeat in VASP isn't wholly independent. "}, "run_times": ["melt and quench of 2 cells with the learned potential PET-MAD, 64 runs (166 atoms): 2,493 to 5,575 s each on 4 vCPUs (AMD EPYC, Intel Xeon).", "r²SCAN relaxation in our DFT code, 127 runs (166 atoms): 112 to 939 s each on 16 vCPUs (AMD EPYC, Intel Xeon).", "HSE06 single point in our DFT code, 4 runs (166 atoms): 434 to 899 s each on 16 vCPUs (AMD EPYC, Intel Xeon)."]}